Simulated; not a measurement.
{"formula": "In3VO6", "space_group": "R-3", "property": "surface energy and work function", "of": {"face": "(1 0 -1 1)", "terminations": ["half a plane of O, with O at 0.66 Å and In at 0.88 Å beneath it as cut", "half a plane of O, with In at 0.32 Å, O at 0.65 Å and InO2 at 1.41 Å beneath it as cut"]}, "method": {"name": "r²SCAN on a slab", "program": "dft", "known_error": "In our r²SCAN tests on four faces of Fe and Ni, work functions were 0.25 to 1.0 eV too low, and Fe's mean surface energy matched measurement; other magnets' are untested."}, "notes": ["The slab was started in the crystal's magnetic order, and no other was tried at the face.", "The surface stress is rough: in our test on one face of a metal, it went from 0.8 to 1.9 N/m with the mesh and the thickness.", "The moments are sizes, for each element's outermost atoms, however deep those lie. Each is within a sphere whose radius is about 0.4 of its atom's shortest bond, so a change in that bond at the face changes the value by that alone.", "The cut leaves half of one plane on each side, and a face that ends in a whole plane can have very different values.", "The cut breaks 13.9 In–O (2.14 to 2.27 Å) and 3.8 V–O (1.98 to 2.02 Å) bonds per nm², for the two new faces together.", "The slab's two sides differ, so its energy and stress are their means, and any pair of numbers is in the order of the terminations.", "The slab's atoms weren't shaken in DFT, so any distortion that orders the orbitals at the face may have been missed. In our tests with a U on six faces whose ions have a choice of orbitals, shaking lowered two surface energies, by 12 and 23%.", "The slab is bare and stoichiometric. A learned potential (PET-OMat) chose its cut and starting positions, from which r²SCAN relaxed it, with its middle held. A reconstruction may have been missed, and no other thickness was tried.", "The remaining notes are on the crystal's structure and ground state.", "Without a U, r²SCAN can turn an insulating oxide or halide with moments into a metal.", "r²SCAN can give a metal moments that are too large, or that the real one lacks, and can choose the wrong order."], "caution": "Some of these results are doubtful; see the notes after them.", "structure": {"cell": {"a": 8.992, "c": 10.613}, "sites": [["In", "18f", 0.0418, 0.2669, 0.2071], ["V", "3a", 0, 0, 0], ["V", "3b", 0, 0, 0.5], ["O", "18f", 0.024, 0.2058, 0.4027], ["O", "18f", 0.0262, 0.1854, 0.881]], "relaxed_in": "r²SCAN", "starting_structure": "a calculated one from the Alexandria database", "slab": {"atoms": 80, "thickness_A": 12.5, "surface_cell": {"a": 8.77, "b": 9.03, "gamma": 89.2}}}, "values": {"mean_surface_energy_J_per_m2": 1.26, "work_function_eV": [4.73, 4.72], "mean_tensile_surface_stress_averaged_over_directions_N_per_m": 1.0, "outer_atoms_move_out_from_slab_middle_A": [{"O": 0.06}, {"O": -0.18}], "moment_within_spheres_of_topmost_atoms_μB": [{"V": {"least": 0.75, "greatest": 1.25}}, {"V": 0.84}], "their_moment_within_spheres_in_the_crystal_μB": [{"V": 1.5}, {"V": 1.53}]}, "ground_state": {"method": "r²SCAN", "program": "dft", "energy_above_hull_meV_per_atom": 38, "magnetic_order": "ferromagnetic", "kind_of_order_is_decided_in_this_method": false}, "notes_on_the_results": {"notes": ["The slab has a gap of 0.10 eV, at whose middle the Fermi level is taken.", "In r²SCAN+U (U = 1 eV on V) the crystal has a gap of 0.44 eV. Here it's relaxed and cut without the U, which our slabs keep only for closed shells, or for magnets with a clear gap. The slab's d or f electrons may still have settled in other orbitals than the crystal's, which isn't checked directly.", "Another cut of this face gives 1.2 J/m², as the mean of its two sides.", "The remaining notes are on the crystal's structure and ground state.", "The magnetic order is undecided, since the lowest states are too close to rank with confidence.", "A distortion to a lower symmetry strains the crystal by up to 1.0% and shifts atoms by up to 0.03 Å, which is averaged out in the structure that is given."]}, "run_times": {"this_property": ["The learned potential PET-OMat, first guess at the structure, which DFT may not use (20 atoms): 9 s on 4 vCPUs (AMD EPYC).", "The learned potential PET-OMat, screening and relaxations of candidate slabs, 7 runs: from 11 s (at most 96 atoms) to 5.8 min (at most 96 atoms, 12 faces) on 16 vCPUs (AMD EPYC), summing to 16 min.", "r²SCAN relaxation in a fixed cell, 5 runs (spin-polarised, cell with vacuum): from 14 min (40 atoms, 36 k-points, 23 steps) to 22 min (80 atoms, 20 k-points, 14 steps) on 16 vCPUs (AMD EPYC), summing to 98 min.", "r²SCAN single point, 9 runs (spin-polarised): from 3.3 min (20 atoms, 891 k-points) to 28 min (140 atoms, 24 k-points, cell with vacuum) on 16 vCPUs (AMD EPYC), summing to 1.8 h.", "r²SCAN single point with band energies, 2 runs (spin-polarised, cell with vacuum): 14 min (120 atoms, 27 k-points, bands at 11 k-points) and 21 min (80 atoms, 42 k-points, bands at 17 k-points) on 16 vCPUs (AMD EPYC).", "Together these used 69 vCPU-hours.", "These runs were for 5 cuts of its faces together."]}}